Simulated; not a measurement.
{"formula": "CrFe11Si4", "space_group": "R-3m", "property": "band gap", "method": {"name": "HSE06, without phonons or spin–orbit coupling", "program": "dft", "known_error": "In our tests HSE06 closed several narrow gaps, of up to 0.3 eV, and an optical one of 0.75 eV. A zero can also be false where the real crystal has a lower symmetry."}, "notes": ["The remaining notes are on the crystal's structure and ground state.", "r²SCAN puts the magnetic metals Cr, Fe and Co too low in energy beside many of their compounds, so one that has been made can seem unstable, most of all where that element is among its competing phases.", "r²SCAN can give a metal moments that are too large, or that the real one lacks, and can choose the wrong order."], "caution": "Some of these results are doubtful; see the notes after them.", "values": {"band_gap_eV": 0.0}, "structure": {"cell": {"a": 3.983, "c": 38.78}, "sites": [["Cr", "3a", 0, 0, 0], ["Fe", "3b", 0, 0, 0.5], ["Fe", "6c", 0, 0, 0.0615], ["Fe", "6c", 0, 0, 0.1877], ["Fe", "6c", 0, 0, 0.25], ["Fe", "6c", 0, 0, 0.3139], ["Fe", "6c", 0, 0, 0.4373], ["Si", "6c", 0, 0, 0.1249], ["Si", "6c", 0, 0, 0.3752]], "relaxed_in": "r²SCAN", "starting_structure": "a calculated one from the Materials Project"}, "ground_state": {"method": "r²SCAN", "program": "dft", "energy_above_hull_meV_per_atom": 44, "band_gap_eV": 0.0, "magnetic_order": "antiferromagnetic"}, "notes_on_the_results": {"notes": ["The moments change markedly in HSE06: one on Fe is 2.72 μB, against 1.89 μB in r²SCAN.", "In a metal a hybrid usually overstates the moments of d electrons, so the larger moment needn't be the right one."]}, "run_times": {"this_property": ["HSE06 single point with band energies (32 atoms, 49 k-points, bands at 6 k-points, spin-polarised): 3.0 min on 32 vCPUs (AMD EPYC).", "HSE06 single point (32 atoms, 49 k-points, spin-polarised): 2.6 min on 16 vCPUs (AMD EPYC).", "Together these used 2.3 vCPU-hours."]}}